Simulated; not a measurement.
{"formula": "Sr2Si", "space_group": "Pnma", "property": "vacancy", "of": {"defect": "Si vacancy", "charge": 0}, "method": {"name": "r²SCAN supercell, relaxed in a fixed cell", "program": "dft", "known_error": "In 25 pure metals the vacancy's energy was 0.3 eV from the measured one on average and up to 1.1 eV off, and five vacancies other than O's in compounds with a gap were 0.2 to 1.1 eV too low; no alloy or metallic compound was checked, and of magnetic compounds only two oxides, whose O vacancies were 0.3 and 0.9 eV too high."}, "notes": ["It is in a supercell of 72 atoms that repeats every 12.6 Å.", "In the compound the chemical potential of Si is at most its element's, and wherever it is lower, the vacancy costs less by as much.", "This functional tends to spread electrons that may really be localised, with a distortion and a deep level, and no starting structure was made to localise a single one.", "Only the neutral defect was calculated, though in a crystal with a gap a charged one may cost less."], "values": {"formation_energy_with_its_atom_put_in_its_element_eV": 2.33, "the_same_with_no_atom_moved_eV": 2.6, "element_as": "Si (space group Fd-3m)", "change_of_net_moment_muB": 1.9}, "structure": {"cell": {"a": 8.132, "b": 5.142, "c": 9.58}, "sites": [["Sr", "4c", 0.0187, 0.25, 0.1739], ["Sr", "4c", 0.1506, 0.25, 0.5785], ["Si", "4c", 0.2532, 0.25, 0.8985]], "relaxed_in": "r²SCAN", "starting_structure": "a measured one from the Crystallography Open Database"}, "ground_state": {"method": "r²SCAN", "program": "dft", "energy_above_hull_meV_per_atom": 0, "magnetic_order": "none"}, "notes_on_the_results": {"notes": ["Relaxing moves the nearest atoms: 7 Sr by between 0.13 Å inwards and 0.22 Å outwards.", "The crystal's gap in r²SCAN is 0.62 eV, and the vacancy leaves 2.0 electrons in the conduction band or near it. Further filled levels lie up to about 0.1 eV above the valence band. Electrons or holes crowd the band of so small a cell, and an estimate of that, 0.07 eV, has been taken off the energy. Even so, the vacancy's energy can lie 0.5 eV from a lone one's.", "A learned potential (PET-OMat) gave DFT its first guess, and found no other low minimum by pushing the atoms around this vacancy.", "The remaining notes are on the crystal's structure and ground state.", "At its size, the gap in r²SCAN is typically 20 to 40% too narrow, by our tests, and can be under half the real one."]}, "run_times": {"this_property": ["The learned potential PET-OMat, relaxations of a supercell with a vacancy (71 atoms, 1 defect position): 49 s on 16 vCPUs (AMD EPYC).", "r²SCAN relaxation in a fixed cell, 3 runs (4 k-points, 4 steps): from 29 s (71 atoms) to 68 s (71 atoms, spin-polarised) on 16 vCPUs (AMD EPYC), summing to 2.1 min.", "r²SCAN single point, 6 runs (71 atoms, spin-polarised): from 49 s (4 k-points) to 2.3 min (16 k-points) on 16 vCPUs (AMD EPYC), summing to 6.9 min.", "r²SCAN single point (12 atoms, 24 k-points): 8 s on 4 vCPUs (AMD EPYC).", "r²SCAN single point (12 atoms, 96 k-points): 21 s on 4 vCPUs (AMD EPYC).", "Together these used 2.7 vCPU-hours.", "Its runs, timed or not, include those on the perfect crystal, but not any shared ones behind its element's energy."]}}